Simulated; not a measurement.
{"material": "A free film of polar orthorhombic (Pca2₁) ZrO2 with (001) faces, 4 layers of cations thick, with its lattice free, bare", "series": ["A free film of polar orthorhombic (Pca2₁) ZrO2 with (001) faces, 4 layers of cations thick, bare. What changes is the strain.", "A free film of polar orthorhombic (Pca2₁) ZrO2 with (001) faces, with its lattice free, bare. What changes is the thickness.", "A free film of a compound in the phase polar orthorhombic (Pca2₁) with (001) faces, 4 layers of cations thick, with its lattice free, bare. What changes is the compound.", "A free film of ZrO2 with faces that come from the fluorite cube's {100}, 4 layers of cations thick, with its lattice free, bare. What changes is the phase and its face."], "method": "Plane-wave PAW DFT in VASP 6.6.1, with static nuclei and a 600 eV cutoff, on a neutral periodic film of Zr8O16 with 14 Å of vacuum and a dipole correction. It was cut from the crystal's r²SCAN+rVV10 structure (indexed on a cell of 5.273, 5.062 and 5.085 Å at 90.0°, 90.0° and 90.0°), with a face of 5.062 × 5.273 Å at 90.0°. Energies are on a 2×2 k-mesh that is shifted off Γ. Levels are on a 2×2 one with Γ, which can miss a band's edge, and so are HSE06's energies, as differences from r²SCAN+rVV10's. One-shot HSE06 is HSE06's energy and levels on r²SCAN+rVV10's orbitals, without self-consistency. There is no vibrational energy, substrate or electrode. It began as the film that was found at that lattice with the help of the learned potential PET-MAD, whose search is in its own record, and r²SCAN+rVV10 then relaxed its atoms and its face's cell, with steps from PET-MAD. Areas are those before that, and its bonds are compared with the crystal's with that strain undone. Every atom was free, with no symmetry. The other functionals' values are single points on that structure and on its crystal's. By our own marks, a film keeps its phase if at most a twentieth of its middle layers' bonds break, as few are new, and as vectors they lie within 0.35 Å of the crystal's on average. A bond that moves by over 1.2 Å counts as broken.", "known_errors": ["r²SCAN+rVV10's bare surface energies, as means over Wulff shapes, against 17 measured on oxides, nearly all by calorimetry on powders: 28% off on average (our mark is 25%), and 7 are too large in size; the changes between them are 79% off (mark 50%), and 37 of 49 go the right way. This missed our marks. The measurements disagree too: monoclinic ZrO2 has 3.45 J/m² by its heat of solution (Radha et al., 2009), and 1.93 by that of adsorbing water (Drazin and Castro, 2015).", "r²SCAN+rVV10's shifts of the outer atoms, against 18 from diffraction on TiO2, Al2O3, MgO and ZnO: 64% off on average (our mark is 40%), and 12 are too large in size; 16 of 18 have the right sign. This missed our marks.", "The crystals' ionisation energies in HSE06, one-shot or self-consistent, against 9 from photoemission on oxides and GaN: 7% off on average (our mark is 10%), and 3 are too large in size; the changes between them are 71% off (mark 50%), and 24 of 27 go the right way. This missed our marks.", "A search with twice the effort, from another seed, found a lower form, by over 0.02 J/m², in 0 of 40 bare films that keep their phase. The largest gain was 0.00 J/m², or 0% of their mean surface energy.", "The records give the forms so found, but a film with no such start may have missed as much.", "In PBEsol, Quantum ESPRESSO's energies for each area differ from VASP's by 1.1% on average, in 82 of our bare films.", "On average over the 319 of our bare ZrO2 films that had both, one-shot HSE06 differs from self-consistent HSE06 by 0.2% in the energy for each area, +0.05 eV (+0.6%) in the ionisation energy and +0.12 eV (+2.4%) in the gap."], "doubts": ["Some of these results are doubtful; see the notes after them."], "thickness_at_the_crystal's_density_nm": 1.02, "r²SCAN+rVV10_phase": "Of the 42 bonds that its middle has as cut, it has broken 6, and it has made 3 new. As vectors they lie 0.75 Å from the crystal's. The coordination there is 6.2. So it has left its phase, as it was cut. Of the compound's crystals that we calculated, each turned and strained to fit, the nearest to its middle is tetragonal (P4₂/nmc), with the atoms a root-mean-square 0.22 Å off, and the next is cubic P-43m (the rhombohedral R3m phase before any strain), at 0.32 Å. That is no close fit.", "energies": {"about": "The film's energy over that of its crystal, for the area of its two faces, so it's their mean.", "excess_energy_J_per_m2": {"r²SCAN+rVV10": 1.154, "r²SCAN": 0.897, "PBEsol": 0.829, "LDA": 1.098, "one-shot HSE06": 0.731, "HSE06": 0.732, "spread_as_percent_of_the_main_value": 37}, "the_compound's_usual_phase": "monoclinic (P2₁/c)", "the_film's_energy_over_that_phase's_crystal_meV_per_cation": {"r²SCAN+rVV10": 515.2, "r²SCAN": 423.7, "PBEsol": 397.6, "LDA": 497.2, "one-shot HSE06": 366.7, "HSE06": 367.5}, "its_own_crystal's_part_of_that_meV_per_cation": {"r²SCAN+rVV10": 34.8, "r²SCAN": 50.0, "PBEsol": 52.3, "LDA": 40.1, "one-shot HSE06": 62.4, "HSE06": 62.7}}, "r²SCAN+rVV10_stress": {"principal_strains_percent": [6.89, -8.17], "energy_gained_by_freeing_the_lattice_meV_per_cation": 237.0}, "r²SCAN+rVV10_polarisation": {"the_crystal's_bound_charge_by_formal_charges": "0.91 e on each face of the cell (55 μC/cm²), positive on the bottom"}, "levels_eV": {"the_top's_vacuum_over_the_bottom's": {"r²SCAN+rVV10": 0.0, "r²SCAN": 0.0, "PBEsol": 0.0, "LDA": 0.0, "HSE06": 0.0}, "about_the_edges": "Against the vacuum beside each face. The film's own edges are its last filled and first empty levels, wherever in the film they lie.", "the_film's_own_edges": {"r²SCAN+rVV10": {"top": {"ionisation_energy": 8.36, "electron_affinity": 3.65}, "bottom": {"ionisation_energy": 8.36, "electron_affinity": 3.65}, "gap": 4.71}, "one-shot HSE06": {"top": {"ionisation_energy": 9.14, "electron_affinity": 3.18}, "bottom": {"ionisation_energy": 9.14, "electron_affinity": 3.18}, "gap": 5.97}, "HSE06": {"top": {"ionisation_energy": 9.13, "electron_affinity": 3.28}, "bottom": {"ionisation_energy": 9.13, "electron_affinity": 3.28}, "gap": 5.85}}}, "r²SCAN+rVV10_structure": {"about": "Coordinations are Hoppe's effective ones, with their weighted bond lengths. An anion's charge is Bader's, with its hydrogens'. A face's anions are those down to 1.2 Å under its outer layer of cations.", "space_group_within_0.05_A": "P2_1/m", "its_cut_leaves_two_like_faces": false, "the_crystal": {"coordination": 6.8, "bond_A": 2.148, "bader_charge_e": 2.68, "anions": ["4 O on 3 cations at 2.12 Å, -1.33 e", "4 O on 4 cations at 2.19 Å, -1.35 e"]}, "layers_of_cations_from_the_top": {"coordination": [5.1, 6.2, 6.2, 5.1], "bond_A": [2.073, 2.117, 2.117, 2.073], "bader_charge_e": [2.62, 2.65, 2.65, 2.62]}, "spacings_between_them_A": [2.441, 2.884, 2.441], "their_changes_from_the_crystal's_percent": [-4.0, 13.5, -4.0], "each_face's_anions_and_any_foreign_ones_inside": {"top": ["2 O on 2 cations at 1.98 Å, -1.24 e", "2 O on 4 cations at 2.23 Å, -1.38 e"], "bottom": ["2 O on 2 cations at 1.98 Å, -1.24 e", "2 O on 4 cations at 2.23 Å, -1.38 e"]}, "cell_A": [[5.134, -0.367, 0.0], [-0.382, 5.131, 0.0], [0.0, 0.0, 23.9]], "fractional_positions": {"O": "0.5975 0.6708 0.7062; 0.0975 0.1708 0.7062; 0.0973 0.6708 0.6292; 0.5973 0.1709 0.6292; 0.5949 0.6733 0.5943; 0.0949 0.1733 0.5943; 0.0374 0.7307 0.5178; 0.5374 0.2307 0.5178; 0.4981 0.7698 0.4821; 0.9981 0.2698 0.4821; 0.9406 0.8272 0.4057; 0.4406 0.3272 0.4057; 0.4381 0.8296 0.3708; 0.9381 0.3296 0.3707; 0.9378 0.8295 0.2938; 0.4378 0.3295 0.2938", "Zr": "0.3474 0.4208 0.6625; 0.8474 0.9208 0.6625; 0.8498 0.4183 0.5603; 0.3498 0.9183 0.5603; 0.1857 0.5822 0.4397; 0.6857 0.0822 0.4396; 0.6877 0.5795 0.3375; 0.1877 0.0795 0.3375"}}, "notes_on_the_results": {"doubts": ["This film has left the phase that it was cut from, so its values are those of what it became, and its energy for each area isn't that phase's surface energy. ", "It had left that phase before its lattice was freed."]}, "run_times": ["a crystal's r²SCAN+rVV10 relaxation in VASP, with steps from PET-MAD, 10 runs (12 to 24 atoms): 274 to 1,537 s each on 16 vCPUs (AMD EPYC, Intel Xeon).", "a search of the faces with the learned potential PET-MAD, 2 runs (24 atoms): 201 to 666 s each on 16 vCPUs (AMD EPYC, Intel Xeon).", "a film's r²SCAN+rVV10 relaxation in VASP, with steps from PET-MAD, 8 runs (24 atoms): 262 to 2,157 s each on 16 vCPUs (AMD EPYC, Intel Xeon).", "relaxations with the learned potential PET-MAD (24 atoms): 35 s on 8 vCPUs (Intel Xeon).", "a film's single points in VASP, in r²SCAN+rVV10, r²SCAN, PBEsol and the LDA, with Bader's charges by critic2 (24 atoms): 288 s on 16 vCPUs (AMD EPYC).", "a film's one-shot HSE06 single point in VASP, after one in r²SCAN+rVV10 (24 atoms): 165 s on 16 vCPUs (AMD EPYC).", "a film's HSE06 single point in VASP, after one in r²SCAN+rVV10 (24 atoms): 1,023 s on 16 vCPUs (AMD EPYC).", "a crystal's single points in VASP, in r²SCAN+rVV10, r²SCAN, PBEsol and the LDA, with Bader's charges by critic2 (12 atoms): 222 s on 8 vCPUs (AMD EPYC).", "a crystal's one-shot HSE06 single point in VASP, after one in r²SCAN+rVV10, 3 runs (12 atoms): 152 to 197 s each on 8 vCPUs (AMD EPYC).", "a crystal's HSE06 single point in VASP, after one in r²SCAN+rVV10 (12 atoms): 718 s on 16 vCPUs (AMD EPYC).", "a crystal's single points in VASP, in r²SCAN+rVV10, r²SCAN, PBEsol and the LDA, with Bader's charges by critic2, 2 runs (12 atoms): 179 to 240 s each on 16 vCPUs (AMD EPYC).", "a crystal's HSE06 single point in VASP, after one in r²SCAN+rVV10, 2 runs (12 atoms): 1,148 to 1,197 s each on 32 vCPUs (AMD EPYC).", "a crystal's r²SCAN+rVV10 relaxation in VASP, with steps from PET-MAD, 2 runs (12 atoms): 330 to 446 s each on 8 vCPUs (Intel Xeon)."]}